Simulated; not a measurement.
{"formula": "Rh2CrSn", "space_group": "I4/mmm", "property": "altermagnetism and spin splitting", "method": {"name": "r²SCAN", "program": "dft", "known_error": "Its classing of a given order agreed with a second analysis for all 137 antiferromagnets in our tests, so it is as sure as the calculated order and structure."}, "notes": ["The values leave out spin–orbit coupling.", "The remaining notes are on the crystal's structure and ground state.", "r²SCAN can give a metal moments that are too large, or that the real one lacks, and can choose the wrong order."], "values": {"is_altermagnet": false, "largest_spin_moment_within_a_sphere_μB": 3.11}, "structure": {"cell": {"a": 4.108, "c": 7.174}, "sites": [["Rh", "4d", 0, 0.5, 0.25], ["Cr", "2a", 0, 0, 0], ["Sn", "2b", 0, 0, 0.5]], "relaxed_in": "r²SCAN", "starting_structure": "a calculated one from the Materials Project"}, "ground_state": {"method": "r²SCAN", "program": "dft", "energy_above_hull_meV_per_atom": 0, "magnetic_order": "antiferromagnetic"}, "notes_on_the_results": {"notes": ["In the calculated order, spins are parallel out to 4.11 Å, and opposed in all of the Cr–Cr pairs at 4.62 Å and in none at 5.81 Å. The real crystal's pattern can be another.", "It isn't an altermagnet, since a translation takes one spin's atoms to the other's, which makes the two spins' bands the same at every k-point. None of the orders that were searched is one."]}}